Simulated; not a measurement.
{"formula": "Sr(ClO2)2", "space_group": "Ccce", "property": "one free layer's structure and bands, and the energy to peel it off the crystal", "method": {"name": "r²SCAN+rVV10, with HSE06 for the gap that is marked so", "program": "dft", "known_error": "In our tests its exfoliation energies lay within the wide scatter of measurements for three crystals and 35% under the one measurement for a fourth, the gaps of 11 monolayers were on average a fifth narrower than tunnelling spectra give on a substrate (which itself narrows them), and the ionisation energies of three dichalcogenides were within 0.15 eV of the usual values on a substrate, so that with the narrow gaps their affinities came out 0.4 to 0.6 eV too large, while wide-gap BN's ionisation energy was 1.5 eV too small. Those tests were all without HSE06."}, "notes": ["The layer's values leave out spin–orbit coupling.", "The shortest contact between the crystal's layers is Cl–Cl.", "The layer was relaxed with about 14 Å of vacuum between its images, keeping its symmetry, and wasn't tested for distortions or unstable vibrations. Its cell is converged to about 0.3% by its stress, with any steps made between relaxations in fixed cells.", "The space group and the ground state are the bulk crystal's, as are the sizes of the errors in the later notes, though their warnings about the method hold for the layer too.", "The remaining notes are on the crystal's structure and ground state.", "The gap in r²SCAN+rVV10 is typically 20 to 30% too narrow, by our tests."], "caution": "Some of these results are doubtful; see the notes after them.", "structure": {"free_layer": {"layer_group_in_its_standard_setting": "p4/nbm", "cell": {"a": 5.936, "b": 5.936, "gamma": 90.0}, "columns": ["element", "x", "y", "height_Å"], "atoms": [["Sr", 0.0, 0.0, 0.0], ["Sr", 0.5, 0.5, 0.0], ["Cl", 0.0, 0.5, -2.186], ["Cl", 0.5, 0.0, -2.186], ["Cl", 0.0, 0.5, 2.186], ["Cl", 0.5, 0.0, 2.186], ["O", 0.1543, 0.6543, -1.297], ["O", 0.3457, 0.1543, -1.297], ["O", 0.6543, 0.8457, -1.297], ["O", 0.8457, 0.3457, -1.297], ["O", 0.1543, 0.3457, 1.297], ["O", 0.3457, 0.8457, 1.297], ["O", 0.6543, 0.1543, 1.297], ["O", 0.8457, 0.6543, 1.297]], "relaxed_in": "r²SCAN+rVV10"}, "bulk_crystal": {"origin_choice": 2, "cell": {"a": 5.951, "b": 12.259, "c": 5.904}, "sites": [["Sr", "4a", 0, 0.25, 0.25], ["Cl", "8f", 0, 0.5713, 0.25], ["O", "16i", 0.1566, 0.1441, 0.5975]], "relaxed_in": "r²SCAN+rVV10", "starting_structure": "a measured one from the Crystallography Open Database"}}, "values": {"exfoliation_energy_meV_per_Å2": 20.1, "exfoliation_energy_meV_per_atom": 50, "layer_band_gap_eV": 3.36, "layer_gap_is_direct": null, "layer_least_direct_gap_eV": 3.38, "layer_least_direct_gap_at": "Γ", "layer_band_gap_hse06_eV": 4.69, "layer_ionisation_energy_eV": 5.02, "layer_electron_affinity_eV": 1.67, "layer_magnetic_order": "none", "layer_thickness_between_outermost_nuclei_Å": 4.37, "layer_strain_when_freed_percent": {"least": -0.2, "greatest": 0.5}, "layer_spacing_in_the_crystal_Å": 6.13, "shortest_contact_between_layers_Å": 3.43}, "ground_state": {"method": "r²SCAN+rVV10", "program": "dft", "energy_above_hull_meV_per_atom": 278, "magnetic_order": "none"}, "notes_on_the_results": {"notes": ["The layer's gap comes out indirect, with its valence top at a point 0.7 of the way from Γ to X and its conduction bottom at Γ, but by under 0.1 eV, too little for the method to settle.", "In HSE06, by the DFT code, at the same positions and without spin–orbit coupling, the layer's gap is 4.69 eV, direct or nearly so. The crystal's gap in HSE06 is 4.05 eV."]}, "run_times": {"this_property": ["r²SCAN+rVV10 single point, 7 runs (14 atoms): from 12 s (16 k-points, cell with vacuum) to 18 s (80 k-points) on 4 vCPUs (AMD EPYC), summing to 1.8 min.", "r²SCAN+rVV10 relaxation in a fixed cell, 4 runs (14 atoms, 16 k-points, cell with vacuum): from 9 s (4 steps) to 13 s (5 steps) on 16 vCPUs (AMD EPYC), summing to 41 s.", "r²SCAN+rVV10 single point with band energies (14 atoms, 16 k-points, bands at 31 k-points, cell with vacuum): 11 s on 16 vCPUs (AMD EPYC).", "r²SCAN+rVV10 single point with band energies (14 atoms, 16 k-points, bands at 13 k-points, cell with vacuum): 18 s on 4 vCPUs (AMD EPYC).", "HSE06 single point with band energies (14 atoms, 16 k-points, bands at 4 k-points, cell with vacuum): 17 s on 32 vCPUs (AMD EPYC).", "HSE06 single point with band energies (14 atoms, 48 k-points, bands at 2 k-points): 13 s on 16 vCPUs (AMD EPYC).", "Together these used 35 vCPU-minutes."]}}